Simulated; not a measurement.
{"property": "how strain changes a hop's barrier", "host": "bixbyite Sc2O3", "formula": "Sc2O3", "defect": "an interstitial Fe", "symbol": "Fe_i", "method": "Plane-wave PAW DFT, in a supercell of 160 sites with one k-point away from Γ, Gaussian smearing of 0.01 eV and no symmetry, at 0 K and without vibrations, dispersion or spin–orbit coupling. The starts are the lowest form and the highest saddle of the lowest path for long-range travel that a search with elastic bands had found in r²SCAN, without strain and with an older build. r²SCAN relaxed the atoms to 0.005 eV/Å without strain, and to 0.01 at each strain of the series. The saddle, to twice those forces, came from a minimum-mode search that tested its curvature and order once but not its ends, and was mostly followed by relaxations across that mode and our own Newton steps along it. HSE06 and PBEsol each moved the atoms again, without strain. Each method has its own lattice and elastic constants, and its cutoff's middle is 570 eV in r²SCAN, 510 eV in HSE06 and 510 eV in PBEsol. Each relaxed cell was searched for lower electronic states, with an open shell's net spin held. A strained one starts from the unstrained structure and magnetic order, so another form may come lower under strain. Dipoles come from the stress less the perfect supercell's, averaged over the defect's own symmetry. Charged formation energies have Kumagai and Oba's correction, with r²SCAN's static permittivity and its slope in the strain. Their dipoles take the band edge's own slope, in place of the program's estimated offset. A barrier is a plain difference of energies.", "known_error": "This kind missed its check against measurements. The main methods missed five measured migration volumes, all small, by 93% of their mean size on average. Only one was in a host with a gap, germanium, where r²SCAN has the right sign but over twice the size. No saddle's anisotropy was checked. A migration volume can depend on the supercell's size, mostly in oxides and Ge. In r²SCAN a larger supercell changed 13 of 77 migration volumes by over 10% and 0.5 Å³, with a median of 19% among those. Ten of them were among the 32 in oxides, and two among the five in Ge.", "definitions": "Strain and stress are positive in tension. The conventional cell's a lies along x and its b in the plane of x and y, and tensors are listed as xx, yy, zz, yz, xz and xy. The elastic dipole is minus the formation energy's slope in the strain, with the atoms' chemical potentials fixed. The relaxation volume is that energy's slope in the pressure, where 1 Å³ is 6.24 meV/GPa. It's the crystal's change of volume at a fixed number of sites. An atom's listed neighbours are only its nearest, and may leave out bonds that are over about a tenth longer. A charged defect's values depend on where its electrons go, and have the Fermi level tied to the valence band's top unless they name the conduction band. Where a strain splits either edge, dipoles and slopes take its mean. The barrier is the saddle's energy over the lowest form's, which needn't lie beside it, and leaves out the defect's formation. The migration dipole is the saddle's less the mean over the lowest form's orientations, and a positive migration volume means that pressure raises the barrier. Under biaxial strain the crystal is a film on the named plane with a free face, and under uniaxial stress a bar along the named direction with free sides, both by linear elasticity. Slopes are for the printed orientation under each equivalent plane or direction. The series takes at each sign the one that lowers the energy most, as if the defect could turn, and does so for the form and the saddle separately, so it gives the easiest copy of this hop, which needn't be enough for long-range travel. The barrier's slopes hold only while a strain splits the lowest form's orientations by less than kT.", "notes": ["This charge needn't be the stable one at a given Fermi level.", "The series changes the barrier by more than the margin at which the search met another form. No such rival was strained, so at the larger strains this needn't be the barrier to travel.", "All the methods share a supercell and k-point that needn't have the host's symmetry. Where an unpaired electron has nearly equal orbitals to choose from, that can pick one or turn the dipole.", "At a biaxial strain of -2% in r²SCAN, the saddle may have changed its form, as an atom moved 0.37 Å.", "At a biaxial strain of +2% in r²SCAN, the saddle may have changed its form, as an atom moved 0.46 Å and its energy is 30 meV lower than the stresses account for."], "host_crystal": {"space_group": "Ia-3", "a_b_c_Å": {"r²SCAN": [9.834, 9.834, 9.834], "HSE06": [9.825, 9.825, 9.825], "PBEsol": [9.788, 9.788, 9.788]}, "volume_per_atom_Å3": {"r²SCAN": 11.89, "HSE06": 11.85, "PBEsol": 11.72}, "bulk_modulus_GPa": {"r²SCAN": 182, "HSE06": 182, "PBEsol": 179}, "elastic_constants_in_r²SCAN_GPa": {"C11": 288, "C12": 129, "C44": 93}, "band_gap_eV": {"r²SCAN": 4.44, "HSE06": 5.71, "PBEsol": 3.86}, "gap_under_pressure_meV_per_GPa": {"r²SCAN": 8.3, "HSE06": 8.1, "PBEsol": 6.1}}, "lowest_form": {"charge": 3, "net_spin_μB": 5, "structure_in_r²SCAN": {"point_group_within_0.04_Å": "3", "in_words": "One Fe lies between the sites, with 6 O at 1.98 to 2.12 Å and 4 Sc at 2.58 to 2.62 Å. The host's other largest moves are Sc by 0.50 Å. The largest moments, in μB, are 3.91 on Fe, 0.17 on O, 0.17 on O and 0.17 on O.", "nearest_atoms_Å": ["Fe 0.00 0.00 0.00", "O 0.10 -1.98 -0.06", "O -1.98 0.06 -0.10", "O 0.06 0.10 1.98", "O 2.11 -0.20 -0.11", "O -0.20 0.11 -2.11", "O 0.11 2.11 0.20", "Sc -1.49 -1.49 1.49", "Sc 1.40 -1.33 -1.77", "Sc -1.32 1.77 -1.40", "Sc 1.77 1.40 1.33"]}, "Bader_charges_and_volumes_in_r²SCAN": "Fe +1.70 e and 7.6 Å³; the perfect host's O -1.40 e and 14.1 Å³; the perfect host's Sc +2.10 e and 8.6 Å³", "elastic_dipole_eV": {"r²SCAN": [10.7, 10.7, 10.7, -1.2, -1.2, 1.2], "HSE06": [10.8, 10.8, 10.8, -1.2, -1.2, 1.2], "PBEsol": [10.4, 10.4, 10.4, -1.1, -1.1, 1.1]}, "relaxation_volume_Å3": {"r²SCAN": 9.4, "HSE06": 9.5, "PBEsol": 9.3}, "relaxation_volume_with_the_Fermi_level_at_the_conduction_band_Å3": {"r²SCAN": 13.4, "HSE06": 13.4, "PBEsol": 12.3}}, "saddle": {"charge": 3, "net_spin_μB": 5, "structure_in_r²SCAN": {"point_group_within_0.04_Å": "1", "in_words": "One Fe lies between the sites, with 3 O at 1.77 to 1.81 Å. The host's other largest moves are Sc by 0.64 Å, Sc by 0.34 Å and Sc by 0.30 Å. The largest moments, in μB, are 3.75 on Fe, 0.28 on O, 0.26 on O and 0.25 on O.", "nearest_atoms_Å": ["Fe 0.00 0.00 0.00", "O 0.35 1.50 0.87", "O 0.56 -0.92 -1.45", "O -1.56 -0.49 0.77", "Sc 2.33 0.69 -0.83", "Sc -1.11 -2.29 -0.66", "Sc -0.69 0.55 2.56"]}, "Bader_charges_and_volumes_in_r²SCAN": "Fe +1.52 e and 9.3 Å³", "elastic_dipole_eV": {"r²SCAN": [12.7, 18.4, 19.4, 4.7, -2.7, 4.5], "HSE06": [12.0, 18.7, 20.1, 5.2, -2.7, 4.9], "PBEsol": [12.7, 17.5, 18.4, 4.2, -2.6, 4.1]}, "relaxation_volume_Å3": {"r²SCAN": 14.8, "HSE06": 14.9, "PBEsol": 14.5}, "relaxation_volume_with_the_Fermi_level_at_the_conduction_band_Å3": {"r²SCAN": 18.8, "HSE06": 18.8, "PBEsol": 17.4}}, "hop": {"largest_moves_between_its_ends": "Fe by (1.2, -1.2, 1.0) Å", "barrier_eV": {"r²SCAN": 1.46, "HSE06": 1.6, "PBEsol": 1.21}, "migration_dipole_eV": {"r²SCAN": [2.0, 7.6, 8.6, 4.7, -2.7, 4.5], "HSE06": [1.1, 7.8, 9.2, 5.2, -2.7, 4.9], "PBEsol": [2.2, 7.0, 7.9, 4.2, -2.6, 4.1]}, "migration_volume_Å3": {"r²SCAN": 5.3, "HSE06": 5.3, "PBEsol": 5.1}, "slopes_of_the_barrier": {"meV_per_%_of_biaxial_strain": {"(0 0 1)": {"r²SCAN": -19, "HSE06": -9, "PBEsol": -20}, "(0 1 0)": {"r²SCAN": -37, "HSE06": -34, "PBEsol": -37}, "(1 0 0)": {"r²SCAN": -145, "HSE06": -161, "PBEsol": -129}}, "meV_per_%_of_strain_under_uniaxial_stress": {"[1 1 0]": {"r²SCAN": -63, "HSE06": -64, "PBEsol": -59}, "[1 -1 0]": {"r²SCAN": 48, "HSE06": 58, "PBEsol": 44}, "[1 0 -1]": {"r²SCAN": -47, "HSE06": -46, "PBEsol": -46}, "[1 0 1]": {"r²SCAN": 19, "HSE06": 20, "PBEsol": 18}, "[0 1 -1]": {"r²SCAN": 3, "HSE06": 3, "PBEsol": 3}, "[0 1 1]": {"r²SCAN": -113, "HSE06": -125, "PBEsol": -101}}}, "classical_rates_with_an_assumed_prefactor_of_1e13_per_s": {"at_400_°C": {"log10_of_hops_per_s": {"r²SCAN": 2.1, "HSE06": 1.0, "PBEsol": 4.0}, "factor_at_1_GPa_of_pressure": {"r²SCAN": 0.56, "HSE06": 0.57, "PBEsol": 0.58}, "range_of_the_methods_in_decades": 3.0}}}, "agreement_of_the_methods": "Each of the defect's volumes and slopes has 3 methods. Of the 13 that aren't close to zero, they agree on every sign, and their range is a median 9% of the largest size.", "series_in_r²SCAN": {"hydrostatic_pressure": {"volume_change_%": [-1.5, 0.0, 1.5], "pressure_GPa": [2.83, 0.0, -2.64], "lowest_form": {"mean_distance_from_Fe_to_its_6_nearest_O_Å": [2.043, 2.05, 2.057]}, "saddle": {"mean_distance_from_Fe_to_its_3_nearest_O_Å": [1.797, 1.795, 1.797]}, "barrier_eV": [1.55, 1.459, 1.368]}, "biaxial_strain_on_(0 0 1)_unless_another_is_named": {"strain_%": [-2.0, -1.0, 0.0, 1.0, 2.0], "stress_GPa": [-6.42, -3.11, 0.0, 2.92, 5.64], "volume_change_per_unit_strain": 1.1, "lowest_form": {"mean_distance_from_Fe_to_its_6_nearest_O_Å": [2.044, 2.046, 2.05, 2.056, 2.064]}, "saddle": {"plane": ["(0 0 1)", "(0 0 1)", null, "(1 0 0)", "(1 0 0)"], "mean_distance_from_Fe_to_its_3_nearest_O_Å": [1.841, 1.813, 1.795, 1.817, 1.866]}, "barrier_eV": [1.417, 1.461, 1.459, 1.295, 1.047]}, "uniaxial_stress_along_[1 1 0]_unless_another_is_named": {"strain_%": [-1.0, 0.0, 1.0], "stress_GPa": [-2.34, 0.0, 2.25], "volume_change_per_unit_strain": 0.42, "lowest_form": {"direction": ["[1 -1 0]", null, "[1 1 0]"], "mean_distance_from_Fe_to_its_6_nearest_O_Å": [2.05, 2.05, 2.053]}, "saddle": {"direction": ["[1 -1 0]", null, "[0 1 1]"], "mean_distance_from_Fe_to_its_3_nearest_O_Å": [1.799, 1.795, 1.81]}, "barrier_eV": [1.421, 1.459, 1.35]}}, "run_times": ["r²SCAN relaxation and search for lower states of the perfect supercell, in the DFT code (160 atoms): 311 s on 8 vCPUs (AMD EPYC).", "r²SCAN relaxation and search for lower states, in the DFT code (161 atoms): 538 s on 8 vCPUs (AMD EPYC 9755).", "r²SCAN relaxations and searches for lower states under strain of the perfect supercell, in the DFT code, 6 runs (160 atoms): 551 to 1,121 s each on 8 vCPUs (AMD EPYC).", "r²SCAN relaxations and searches for lower states under strain, in the DFT code (161 atoms): 3,358 s on 8 vCPUs (AMD EPYC 9755).", "r²SCAN saddle search and search for lower states, in the DFT code (161 atoms): 2,522 s on 8 vCPUs (AMD EPYC 9755).", "r²SCAN saddle searches and searches for lower states under strain, in the DFT code (161 atoms): 13,639 s on 8 vCPUs (AMD EPYC 9755).", "HSE06 relaxation and search for lower states of the perfect supercell, in the DFT code (160 atoms): 33 s on one H200.", "HSE06 relaxation and search for lower states, in the DFT code (161 atoms): 31 s on one H100.", "HSE06 saddle search and search for lower states, in the DFT code (161 atoms): 40 s on one H100.", "PBEsol relaxation and search for lower states of the perfect supercell, in the DFT code (160 atoms): 114 s on 8 vCPUs (AMD EPYC).", "PBEsol relaxation and search for lower states, in the DFT code (161 atoms): 358 s on 8 vCPUs (AMD EPYC 9755).", "PBEsol saddle search and search for lower states, in the DFT code (161 atoms): 320 s on 8 vCPUs (AMD EPYC 9755)."]}